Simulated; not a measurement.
{"formula": "UCuPO", "space_group": "P4/nmm", "property": "electric field gradients and quadrupole couplings", "method": {"name": "r²SCAN", "program": "dft", "known_error": "In our tests on 74 crystals, none a known magnet or with a U, 83 quadrupole couplings lay typically 10% from the measured ones, but small ones can be far off, and in four salts with nearly degenerate d orbitals Fe's Mössbauer splittings were mostly 1.6 to 3 times too large."}, "notes": ["The gradients are for atoms at rest. Vzz is the tensor's principal value of largest size. A coupling is the size of eQVzz/h, for the isotope's tabulated quadrupole moment Q (Stone, IAEA, INDC(NDS)-0833, 2021).", "Spin–orbit coupling is left out, which can move the gradients at and beside U. In our tests it moved some heavy elements' by next to nothing, and Bi's in Bi₂Se₃ by over half.", "The gradients are those of the magnetic state, whose order, uneven filling of the orbitals or slight distortion can give a site a gradient or an asymmetry that the structure's symmetry forbids. Where it makes a site's atoms differ, the largest is given. An NQR line leaves out the hyperfine field of that order, which would split it.", "The remaining notes are on the crystal's structure and ground state.", "A partly filled 5f shell has several states in r²SCAN, and a calculation can end in one that is up to 0.1 eV per atom above the lowest, with another gap and another ranking of the magnetic orders.", "The ground state's moments on uranium are the spins alone, without the orbital moments that spin–orbit coupling brings. The real moments on uranium, and their order, may be quite different, or they may vanish.", "r²SCAN puts the filled 5f levels of uranium too high and the empty ones too low, so the real gap may be much wider than r²SCAN's.", "With spin–orbit coupling a gap in r²SCAN is usually too narrow, so it needn't be nearer the real one than the gap without.", "r²SCAN can choose the wrong magnetic order, or give one to a crystal that really has none."], "structure": {"origin_choice": 2, "cell": {"a": 3.787, "c": 8.282}, "sites": [["U", "2c", 0.25, 0.25, 0.3355], ["Cu", "2a", 0.75, 0.25, 0], ["P", "2c", 0.25, 0.25, 0.8282], ["O", "2b", 0.75, 0.25, 0.5]], "relaxed_in": "r²SCAN", "starting_structure": "a measured one from the Crystallography Open Database"}, "values": {"sites": {"U": {"Vzz_1e21_V_per_m2": null}, "Cu": {"Vzz_1e21_V_per_m2": 0.52, "asymmetry": 0.0, "Vzz_axis": "along c", "isotope": "63Cu", "quadrupole_coupling_size_MHz": 2.75, "highest_NQR_line_MHz": 1.38}, "P": {"Vzz_1e21_V_per_m2": 0.122, "asymmetry": 0.0}, "O": {"Vzz_1e21_V_per_m2": 0.4, "asymmetry": 0.0, "isotope": "17O", "quadrupole_coupling_size_MHz": 0.248, "highest_NQR_line_MHz": 0.074}}}, "ground_state": {"method": "r²SCAN", "program": "dft", "energy_above_hull_meV_per_atom": 0, "magnetic_order": "antiferromagnetic"}, "notes_on_the_results": {"notes": ["In 10²¹ V/m², Vzz comes out as −0.39 (asymmetry 0.00) at U. That isn't given as a value, since the f shell may be partly filled, and this calculation can't be relied on for which of its orbitals are filled.", "By Löwdin's projections, Cu's d orbitals hold 9.71 electrons, and dxy + dx²−y² − (dxz + dyz)/2 − dz² is +0.03, with z along the axis of Vzz. These counts move charge from anions to cations, so they compare only between sites with like neighbours, and to about 0.03 electron. A positive imbalance makes Vzz more positive, but uneven p orbitals, which aren't counted, often outweigh it."]}, "run_times": {"this_property": ["r²SCAN single point with electric field gradients (8 atoms, 294 k-points, spin-polarised): 63 s on 4 vCPUs (AMD EPYC).", "r²SCAN single point (8 atoms, 294 k-points, spin-polarised): 59 s on 4 vCPUs (AMD EPYC).", "Together these used 8.1 vCPU-minutes."]}}